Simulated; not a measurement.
{"formula": "HfMnAl5", "space_group": "P4/mmm", "property": "optical response and colour of a metal", "method": {"name": "r²SCAN", "program": "dft", "known_error": "In our tests on 21 metals, its reflectance near 633 nm missed the measured one by 4 percentage points in the median, but by 19 to 28 in copper, TiN and AuAl₂, and in an earlier test by 38 in VN."}, "notes": ["The spectrum is that of independent particles, without local fields or spin–orbit coupling. The free electrons' damping isn't calculated, but taken as 0.1 eV. The transitions between bands are smeared by 0.1 eV, and their lifetimes, which would smooth peaks and dips, are left out.", "A reflectance is a flat surface's at normal incidence, and the colour is that of its mirror reflection in daylight. They and ε are means over polarisations. The film is free-standing and has that mean ε, and the sunlight is AM1.5G. The sphere is far smaller than the wavelength, and a value for a range is a mean over photon energy.", "These are the figures of the magnetic order that is given, and can change much with that order. The plasma energy and colour can be far off if the moments are false.", "The lowest plasmon is taken as the first energy at which ε₁ rises through zero with an ε₂ under 2, or under 5 if that zero is sharp. The strongest peak of energy loss can lie far higher. Over 8 eV ε₁ often grazes zero, so the plasmon can be many eV wide, and another zero could have counted. Its energy hasn't been tested against measurement.", "The remaining notes are on the crystal's structure and ground state.", "r²SCAN can give a metal moments that are too large, or that the real one lacks, and can choose the wrong order."], "values": {"unscreened_plasma_energy_of_free_electrons_eV": 2.66, "least_unscreened_plasma_energy_over_polarisations_eV": 2.32, "polarisation_of_plasmon_and_onset": "along c", "lowest_plasmon_eV": 17.02, "interband_onset_eV": null, "reflectance_percent": {"450 nm": 50, "550 nm": 54, "633 nm": 58, "650 nm": 59}, "permittivity_at_633_nm": {"ε1": -2.2, "ε2": 24}, "interband_ε2": {"0.5 eV": 56, "0.75 eV": 50, "1 eV": 40, "1.25 eV": 41, "1.5 eV": 32, "2 eV": 24, "3 eV": 15, "5 eV": 12}, "plasmonic_quality_−ε1/ε2_at_633_nm": 0.09, "colour_CIELAB": {"L*": 79, "a*": 2, "b*": 5, "C*": 5}, "sunlight_absorbed_by_an_opaque_piece_percent": 41, "daylight_through_a_10_nm_film_percent": 22, "width_of_hyperbolic_range_eV": 0.0, "absorption_of_a_small_sphere_in_water_um2_per_um3": {"400 to 700 nm": 14, "700 to 1350 nm": 3.9}, "mean_interband_ε2_from_800_to_2500_nm": 43}, "structure": {"cell": {"a": 4.18, "c": 6.639}, "sites": [["Hf", "1a", 0, 0, 0], ["Mn", "1b", 0, 0, 0.5], ["Al", "1c", 0.5, 0.5, 0], ["Al", "4i", 0, 0.5, 0.3017]], "relaxed_in": "r²SCAN", "starting_structure": "a calculated one from the Alexandria database"}, "ground_state": {"method": "r²SCAN", "program": "dft", "energy_above_hull_meV_per_atom": 66, "magnetic_order": "antiferromagnetic"}, "notes_on_the_results": {"notes": ["The free electrons' plasma energy is 2.66 eV (2.3 across c and 3.2 along c). The plasmon is given for light polarised along c, where the crystal conducts best. That polarisation's ε₁ first rises through zero at 0.46 eV, but with an ε₂ of 97 that is too damped to count as a plasmon. The lowest zero that is sharp, or has little loss, is the plasmon at 17.02 eV.", "For light polarised along c, the ε₂ of the transitions between bands is already over 1 at 0.3 eV, the lowest energy that is looked at, so no onset is given. A clear window, in which it stays under 1 just above the plasmon, is looked for only where the plasmon lies under 5 eV.", "At 633 nm, depending on the polarisation, it reflects 59% across c and 57% along c, a contrast of 2 points.", "The absorption of a small sphere of it in water has no strong, clear peak between 0.5 and 5 eV, but rises to 44 μm² per μm³ by 5 eV. The sphere's plasmon needs ε₁ near −3.5 and a small ε₂.", "From 0.69 eV to 1.76 eV, ε₁ is negative for one polarisation and positive for another, and that is the widest of several such stretches. But to count as hyperbolic it has to be larger in size than ε₂ in both, and no such range is 0.05 eV wide. Within that stretch it comes nearest at 1.16 eV, where ε is 22 + 46i across c and −12 + 36i along c."]}, "run_times": {"this_property": ["r²SCAN single point with independent-particle optics (14 atoms, 392 k-points, 196-point k-mesh for the optics, 147 bands, k·p interpolation between the k-points, spin-polarised): 72 s on 16 vCPUs (Intel Xeon)."]}}